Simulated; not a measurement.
{"formula": "Sc5Pt9Ge7", "space_group": "P-6", "property": "relaxed structure and formation energy", "method": {"name": "r²SCAN", "program": "our DFT code", "known_error": "On alloys and other crystals with few anions or none in our tests, it missed measured formation enthalpies by 0.05 eV per atom and volumes by 1.5% on average. Its competing phases and elements may have used any of our builds. Put on one zero, their energies agreed within 0.13 meV per atom in nine of ten, but about one magnetic run in fifty ended in another state."}, "notes": ["A learned potential took the relaxation's first steps, and DFT finished it. No distortion of lower symmetry was looked for, except any that an order of spins or orbitals brings, so the crystal may be unstable against one.", "The values with spin–orbit coupling rest on a further run, with no atom moved. All the others leave it out. In our tests on six compounds, our DFT code and VASP differed by 0.01 eV per atom on average in the coupling's effect on the formation energy.", "The hull is built from a list of measured and predicted phases of these elements, in the same method. Most of those were relaxed by a learned potential and then loosely by DFT, which in a few left the potential's cell as it was.", "In our tests the cohesive energies of 22 transition metals missed by 0.4 eV per atom on average, and a compound carries its elements' errors in proportion.", "The states at the Fermi level are averaged over about 0.1 eV.", "A label such as Sc1 counts that element's sites, in the structure's order.", "The formation energy is relative to hcp Sc (ferromagnetic in r²SCAN, unlike the real metal; the moments lower that metal by about 40 meV per Sc atom), fcc Pt and diamond Ge.", "Our list of phases has no other structure of this formula, so none was compared."], "values": {"formation_energy_eV_per_atom": -0.973, "energy_above_hull_meV_per_atom": 8, "cohesive_energy_eV_per_atom": 5.66, "band_gap_eV": 0.0, "states_at_fermi_level_per_eV_per_atom": 0.19, "unenhanced_sommerfeld_coefficient_mJ_per_K2_per_mol_of_atoms": 0.44, "density_g_per_cm3": 11.67, "volume_Å3_per_atom": 16.86, "magnetic_order": "none", "formation_energy_with_spin_orbit_eV_per_atom": -0.951, "band_gap_with_spin_orbit_eV": 0.0, "states_at_fermi_level_with_spin_orbit_per_eV_per_atom": 0.19, "dimensions_of_bonding": 3, "is_polar": false, "nearest_neighbours_Å": {"Pt–Ge": 2.4, "Sc–Ge": 2.83}, "neighbours": {"Sc1": "6 Ge at 3.05 Å and 9 Pt (6 at 3.18 and 3 at 3.50 Å)", "Sc2": "6 Ge at 2.96 Å and 9 Pt (6 at 3.28 and 3 at 3.40 Å)", "Sc3": "5 Ge (2 at 2.83, 1 at 2.84 and 2 at 2.86 Å), 7 Pt at 2.95 to 3.05 Å and 2 Sc at 3.52 Å", "Pt1": "4 Ge (1 at 2.41, 1 at 2.49 and 2 at 2.50 Å), 4 Pt (2 at 2.89 and 2 at 2.98 Å) and 4 Sc (1 at 3.03, 2 at 3.28 and 1 at 3.50 Å)", "Pt2": "4 Ge (1 at 2.40, 1 at 2.44 and 2 at 2.80 Å, the nearest two 114° apart), 3 Pt (1 at 2.87 and 2 at 2.98 Å) and 4 Sc (2 at 2.95 and 2 at 3.18 Å)", "Pt3": "4 Ge (1 at 2.50, 2 at 2.53 and 1 at 2.60 Å), 3 Pt (1 at 2.87 and 2 at 2.89 Å) and 5 Sc (2 at 3.01, 2 at 3.05 and 1 at 3.40 Å) [distorted cuboctahedron]", "Ge1": "3 Pt at 2.50 Å and 6 Sc at 2.83 Å", "Ge2": "6 Pt at 2.41 to 2.80 Å and 3 Sc (1 at 2.84 and 2 at 2.96 Å)", "Ge3": "5 Pt at 2.40 to 2.60 Å and 4 Sc (2 at 2.86 and 2 at 3.05 Å)"}, "shortest_distances_of_other_pairs_Å": {"Ge–Ge": 3.85}, "lowest_mixture_of_other_formulas": [{"formula": "Sc2Pt3Ge2", "space_group": "Pbam", "share_of_atoms": 0.667, "formation_energy_eV_per_atom": -1.091, "structure_is_by_analogy": true}, {"formula": "PtGe", "space_group": "Pnma", "share_of_atoms": 0.191, "formation_energy_eV_per_atom": -0.471, "structure_is_from": "the Materials Project"}, {"formula": "ScPtGe", "space_group": "Pnma", "share_of_atoms": 0.143, "formation_energy_eV_per_atom": -1.149, "structure_is_from": "the Materials Project"}], "energy_above_that_mixture_meV_per_atom": 8}, "structure": {"cell": {"a": 10.204, "c": 3.926}, "sites": [["Sc", "1a", 0, 0, 0], ["Sc", "1d", "1/3", "2/3", 0.5], ["Sc", "3j", 0.4371, 0.2062, 0], ["Pt", "3j", 0.1119, 0.7273, 0], ["Pt", "3k", 0.0197, 0.2541, 0.5], ["Pt", "3k", 0.5071, 0.4564, 0.5], ["Ge", "1f", "2/3", "1/3", 0.5], ["Ge", "3j", 0.0963, 0.4761, 0], ["Ge", "3k", 0.239, 0.2183, 0.5]], "relaxed_in": "r²SCAN", "before_relaxation": {"source": "a guess, made by putting other elements into another crystal's structure, and relaxing or resizing it with learned potentials", "space_group": "P-6", "cell": {"a": 10.189, "c": 3.957}, "sites": [["Sc", "1a", 0, 0, 0], ["Sc", "1d", "1/3", "2/3", 0.5], ["Sc", "3j", 0.4377, 0.2083, 0], ["Pt", "3j", 0.1138, 0.7282, 0], ["Pt", "3k", 0.0204, 0.2566, 0.5], ["Pt", "3k", 0.5075, 0.456, 0.5], ["Ge", "1f", "2/3", "1/3", 0.5], ["Ge", "3j", 0.0929, 0.4746, 0], ["Ge", "3k", 0.239, 0.2176, 0.5]]}}, "notes_on_the_results": {"notes": ["The relaxed crystal is itself among the listed phases, one built by analogy with a form of Sc₅Pt₉Si₇.", "No lower state came from starting with parallel or opposed spins."]}, "run_times": {"relaxation_and_ground_state": ["The learned potential PET-MAD, first guess at the structure, which DFT may not use (21 atoms): 18 s on 4 vCPUs (AMD EPYC).", "Our DFT code, r²SCAN single point, 3 runs (21 atoms): from 36 s (144 k-points, light settings) to 65 s (54 k-points, spin-polarised) on 4 vCPUs (Intel Xeon), summing to 2.4 min.", "Our DFT code, r²SCAN single point, 7 runs: from 10 s (21 atoms, 144 k-points, spin-polarised, light settings) to 2.7 min (42 atoms, 72 k-points, spin-polarised, light settings) on 16 vCPUs, summing to 5.5 min.", "Our DFT code, r²SCAN relaxation (21 atoms, 160 k-points, 5 steps): 46 s on 16 vCPUs (Intel Xeon).", "Our DFT code, r²SCAN single point with band energies (21 atoms, 160 k-points, bands at 113 k-points): 70 s on 16 vCPUs (Intel Xeon).", "Our DFT code, r²SCAN single point with density of states (21 atoms, 72 k-points, 576-point k-mesh for the density of states): 46 s on 16 vCPUs (Intel Xeon).", "Our DFT code, r²SCAN+SOC single point with density of states (21 atoms, 72 k-points, 576-point k-mesh for the density of states): 2.5 min on 16 vCPUs (Intel Xeon).", "Together these used 3.0 vCPU-hours."]}}